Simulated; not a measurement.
{"material": "amorphous Ge₃₄Se₆₆", "family": "selector and phase-change alloys", "design": {"base": "Se", "second": "Ge", "second_percent": 34, "third": null, "third_percent": 0, "fourth": null, "fourth_percent": 0}, "nominal_atomic_percent": {"Ge": 34.0, "Se": 66.0}, "method": "A learned potential (a NEP) cooled 6 melts of about 100 atoms (starting temperature 1200 K) at 0.7 K/ps, under 0.3 GPa, and another, PET-MAD, annealed them. r²SCAN+rVV10 then relaxed each glass's atoms and volume at 0 K. The melts were cooled under a load, which was chosen to bring six trial glasses near their measured densities. So fast a quench leaves more disorder than a real glass has, and the composition may really crystallise or unmix. The cells were relaxed in r²SCAN+rVV10 at one k-point, without spin, first by VASP and then more tightly by our DFT code, which moved a cell's atoms by up to 0.70 Å. The density, the neighbours, the spectrum and HSE06's levels are our DFT code's, of the cells as it left them. The moduli, the formation energy and any dielectric constant are VASP's, of the cells as VASP had left them. A cell counts as relaxed if no force is over 0.15 eV/Å. A learned potential proposes how the ions follow a strain or a field, and directions in which it slides are pinned. That can leave one cell's modulus a fifth too high. The moduli are Voigt's averages, an upper bound. Neighbours are counted within 0.4 Å of the sum of their covalent radii but not across four-membered rings, and their means are over the atoms. The mean bond length averages each kind of bond's median. The formation energy is from the elements' crystals and molecules, whose runs had their own cutoff and k-meshes, with no correction. The electrons' responses are plain r²SCAN's. The spectrum is our DFT code's, of independent electrons on a 2×2×2 mesh, with the empty bands raised by HSE06's shift. Tauc's line is fitted where α is 100,000 to 400,000 per cm. The index is at 1550 nm, from that spectrum alone. The index leaves out the defects' absorption, below the Tauc gap or under 0.25 eV in r²SCAN. From that cut up to the foot of the range of Tauc's fit, or to 0.2 eV above the cut if that is higher, ε₂ is capped by a curve of Tauc's form, (1 − cut/E)², which is scaled to meet the spectrum there, so that ε₂ falls to zero with no step. That shape is a choice. The index's standard error holds the cut and the cap still. A nearly gapless cell's index can be a fifth from the others'.", "check_against_measurements": {"summary": "Against measurements on chalcogenide films and glasses, this method's mean error, and its root-mean-square error in a change, were: density 3% low and 4% (32 cases, and 1 with no value); Young's modulus 14% low and 20% (32 cases); index 7% high and 11% (18 cases); dielectric constant κ 4% high and 24% (8 cases, and 2 with no value); Tauc gap 22% low and 29% (27 cases). Over amorphous materials of all sorts, they were 1% high and 2% for 50 bond lengths, and 1% high and 13% for 53 coordination numbers. Between like materials the Tauc gap did no better than predicting no change. There were too few cases to judge dielectric constant κ. No formation energy or thermal conductivity was compared. The check didn't have the cap on the spectrum, or our DFT code's relaxation, spectra and levels, so the errors with those are untested.", "properties": {"density": {"bar": "met", "least_change_taken_as_resolved": "10%"}, "Young's modulus": {"bar": "missed, with an error in a change of 20%, against a bar of 13% and 44% for predicting no change", "least_change_taken_as_resolved": "22%"}, "refractive index": {"bar": "missed, with an error in a change of 11%, against a bar of 3.5% and 22% for predicting no change", "least_change_taken_as_resolved": "13%"}, "mean bond length": {"bar": "missed, with an error in a change of 2.7% among films, against a bar of 2% and 22% for predicting no change", "least_change_taken_as_resolved": "4%"}, "mean coordination number": {"bar": "missed, with an error in a change of 13% (15% among films), against a bar of 10% and 69% for predicting no change", "least_change_taken_as_resolved": "17%"}}, "failed": {"Tauc gap, between like materials": "an error in a change of 29%, against a bar of 9% and 24% for predicting no change"}}, "density_g_per_cm3": {"mean": 4.198, "standard_error": 0.031, "cells": 6}, "youngs_modulus_gpa": null, "refractive_index": {"mean": 2.497, "standard_error": 0.022, "cells": 6}, "static_dielectric_constant": {"mean": 8.949, "standard_error": 0.235, "cells": 4}, "tauc_gap_ev": {"mean": 1.445, "standard_error": 0.076, "cells": 6}, "mean_coordination": {"mean": 2.67, "standard_error": 0.007, "cells": 6}, "mean_bond_length_angstrom": {"mean": 2.378, "standard_error": 0.001, "cells": 6}, "formation_energy_ev_per_atom": {"mean": -0.193, "standard_error": 0.002, "cells": 6}, "reuss_lower_bound_on_youngs_modulus_gpa": null, "neighbours": {"Ge": {"Ge": {"number": 0.069, "median_distance_angstrom": 2.479}, "Se": {"number": 3.799, "median_distance_angstrom": 2.377}}, "Se": {"Ge": {"number": 1.957, "median_distance_angstrom": 2.377}, "Se": {"number": 0.096, "median_distance_angstrom": 2.356}}}, "spectrum": {"note": "Near and below the gap it includes the defect states that so fast a quench leaves. There one cell's transition can dominate, and so coarse a mesh can exaggerate it.", "photon_energy_ev": [0.4, 0.9, 1.4, 1.9, 2.4, 2.9, 3.4, 3.9, 4.4], "epsilon_2": [0.0, 0.0, 0.036, 0.624, 2.014, 3.629, 4.977, 5.039, 5.481]}, "each_cells_hse06_gap_between_levels_at_gamma_ev": [1.549, 1.312, 1.548, 1.403, 1.7, 1.584], "hse06_shift_of_the_spectrum_ev": 0.543, "each_cells_refractive_index": [2.583, 2.521, 2.52, 2.438, 2.462, 2.457], "notes_on_the_results": {"why_null": "Values of youngs_modulus_gpa and reuss_lower_bound_on_youngs_modulus_gpa that aren't known to be sound are left out.", "remarks": ["HSE06's highest filled and lowest empty levels at Γ may be a defect's.", "HSE06's shift is how much further apart it puts the six levels on each side of the gap, on average, than r²SCAN does.", "Tauc's line is fitted to the cells' mean r²SCAN spectrum of independent electrons, raised by HSE06's shift, where α is 100,000 to 400,000 cm⁻¹.", "The cells that have a spectrum have a mean density of 4.198 g/cm³.", "The index depends on the place and the shape of its cut. With a linear ramp from 0.2 eV below the cut to 0.2 eV above it, in place of the cap, it would be 2.499."]}, "run_times": ["melt and quench on a learned NEP in LAMMPS, and an anneal on PET-MAD-S 1.6, 6 runs (100 atoms): 738 to 1,426 s each on 4 vCPUs (AMD EPYC, Intel Xeon).", "r²SCAN+rVV10 relaxation in our DFT code, 6 runs (100 atoms): 106 to 204 s each on 8 vCPUs (AMD EPYC, Intel Xeon).", "r²SCAN optical spectrum and HSE06 levels in our DFT code, 6 runs (100 atoms): 159 to 238 s each on 16 vCPUs (AMD EPYC, Intel Xeon)."]}